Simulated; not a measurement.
{"formula": "WRuIr2", "space_group": "Ama2", "property": "relaxed structure and formation energy", "method": {"name": "r²SCAN", "program": "dft", "known_error": "On alloys and other crystals with few anions or none in our tests, it missed measured formation enthalpies by 0.05 eV per atom and volumes by 1.5% on average. Its competing phases and elements may have used any of our builds. Put on one zero, their energies agreed within 0.13 meV per atom in nine of ten, but about one magnetic run in fifty ended in another state."}, "notes": ["A learned potential took the relaxation's first steps, and DFT finished it. No distortion of lower symmetry was looked for, except any that an order of spins or orbitals brings, so the crystal may be unstable against one.", "The values with spin–orbit coupling rest on a further run, with no atom moved. All the others leave it out.", "The hull is built from a list of measured and predicted phases of these elements, in the same method. Most of those were relaxed by a learned potential and then loosely by DFT, which in a few left the potential's cell as it was.", "In our tests the cohesive energies of 22 transition metals missed by 0.4 eV per atom on average, and a compound carries its elements' errors in proportion.", "The states at the Fermi level are averaged over about 0.1 eV.", "A label such as Ir1 counts that element's sites, in the structure's order.", "The formation energy is relative to bcc W, hcp Ru and fcc Ir."], "structure": {"cell": {"a": 4.373, "b": 9.494, "c": 5.502}, "sites": [["W", "4b", 0.25, 0.1652, 0], ["Ru", "4b", 0.25, 0.4176, 0.2528], ["Ir", "4b", 0.25, 0.1664, 0.5031], ["Ir", "4b", 0.25, 0.4172, 0.7539]], "relaxed_in": "r²SCAN", "before_relaxation": {"source": "a calculated one from the Open Quantum Materials Database", "space_group": "Ama2", "cell": {"a": 4.406, "b": 9.562, "c": 5.539}, "sites": [["W", "4b", 0.25, 0.1658, 0], ["Ru", "4b", 0.25, 0.4175, 0.2524], ["Ir", "4b", 0.25, 0.1659, 0.5032], ["Ir", "4b", 0.25, 0.417, 0.7535]]}}, "values": {"formation_energy_eV_per_atom": -0.343, "energy_above_hull_meV_per_atom": 16, "cohesive_energy_eV_per_atom": 7.47, "band_gap_eV": 0.0, "states_at_fermi_level_per_eV_per_atom": 0.39, "unenhanced_sommerfeld_coefficient_mJ_per_K2_per_mol_of_atoms": 0.93, "density_g_per_cm3": 19.46, "volume_Å3_per_atom": 14.28, "magnetic_order": "none", "formation_energy_with_spin_orbit_eV_per_atom": -0.339, "band_gap_with_spin_orbit_eV": 0.0, "states_at_fermi_level_with_spin_orbit_per_eV_per_atom": 0.4, "dimensions_of_bonding": 3, "is_polar": true, "nearest_neighbours_Å": {"Ir–Ir": 2.69, "Ru–Ru": 2.69, "W–Ru": 2.69}, "neighbours": {"W": "4 Ru (2 at 2.69, 1 at 2.72 and 1 at 2.77 Å) and 8 Ir at 2.71 to 2.77 Å [anticuboctahedron]", "Ru": "2 Ru at 2.69 Å, 4 W (2 at 2.69, 1 at 2.72 and 1 at 2.77 Å) and 6 Ir at 2.70 to 2.76 Å [anticuboctahedron]", "Ir1": "4 Ir (2 at 2.70, 1 at 2.73 and 1 at 2.75 Å), 4 Ru (2 at 2.70, 1 at 2.73 and 1 at 2.75 Å) and 4 W (2 at 2.71, 1 at 2.73 and 1 at 2.77 Å) [anticuboctahedron]", "Ir2": "6 Ir at 2.69 to 2.75 Å, 4 W (2 at 2.71, 1 at 2.74 and 1 at 2.75 Å) and 2 Ru at 2.74 and 2.76 Å [anticuboctahedron]"}, "shortest_distances_of_other_pairs_Å": {"W–W": 3.82}, "lowest_mixture_of_other_formulas": [{"formula": "W2Ru3Ir3", "space_group": "Pm", "share_of_atoms": 0.5, "formation_energy_eV_per_atom": -0.305, "structure_is_from": "OQMD"}, {"formula": "W2RuIr5", "space_group": "Amm2", "share_of_atoms": 0.5, "formation_energy_eV_per_atom": -0.367, "structure_is_from": "OQMD"}], "energy_above_that_mixture_meV_per_atom": -7}, "notes_on_the_results": {"notes": ["The crystal lies 16 meV per atom above another structure of this formula, one built by analogy with a form of WOsIr₂, in space group Cmcm. That structure has a formation energy of −0.359 eV per atom and 14.3 Å³ per atom, and is listed with 8 atoms in its primitive cell. On its own mesh of k-points, that structure's gap is zero in r²SCAN.", "The relaxed crystal is itself among the listed phases, one from OQMD.", "No lower state came from starting with parallel or opposed spins."]}, "run_times": {"relaxation_and_ground_state": ["The learned potential PET-MAD, first guess at the structure, which DFT may not use (8 atoms): 9 s on 4 vCPUs (Intel Xeon).", "r²SCAN single point, 8 runs (8 atoms): from 7 s (288 k-points, light settings) to 33 s (288 k-points, spin-polarised, light settings) on 4 vCPUs, summing to 2.4 min.", "r²SCAN single point, 4 runs (16 atoms, spin-polarised, light settings): from 9 s (144 k-points) to 34 s (180 k-points) on 16 vCPUs, summing to 85 s.", "r²SCAN relaxation (8 atoms, 336 k-points, 6 steps): 6 s on 16 vCPUs (AMD EPYC).", "r²SCAN single point with band energies (8 atoms, 360 k-points, bands at 317 k-points): 7 s on 16 vCPUs (AMD EPYC).", "r²SCAN single point with density of states (8 atoms, 189 k-points, 1,512-point k-mesh for the density of states): 7 s on 16 vCPUs (AMD EPYC).", "r²SCAN+SOC single point with density of states (8 atoms, 189 k-points, 1,512-point k-mesh for the density of states): 17 s on 16 vCPUs (AMD EPYC).", "Together these used 43 vCPU-minutes."]}}